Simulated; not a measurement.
{"reaction": "[Zr(OH)₂(H₂O)₆]²⁺ + H₃PO₄ ⇌ [Zr(H₂PO₄)(OH)(H₂O)₆]²⁺ + H₂O", "what": "Exchange of hydroxide, oxide or water for H₃PO₄, to give Zr(IV) with 1 × phosphate, at a net charge of +2", "ligand": {"name": "phosphate", "as_a_neutral_molecule": "H₃PO₄", "SMILES_without_its_movable_protons,_and_with_its_donors_numbered": "[O-:1]P([O-:2])([O-:3])=[O:4]"}, "about": "An equilibrium in water at 25 °C and infinite dilution, of the sort that decides what wet etches, cleans and polishes dissolve and keep in solution. A complex here has one central atom, and is given in its lowest form found, with whatever number of bound waters that has. Ions and ligands are crossed to fill series, so many of these species would really precipitate, polymerise or react further, or form too slowly to be seen, and none of that is considered.", "series": ["Exchange of hydroxide, oxide or water for H₃PO₄, to give M(IV) with 1 × phosphate, at a net charge of +2", "Exchange of hydroxide, oxide or water for L, with a charge of 0, to give Zr(IV) with 1 × L, at a net charge of +2", "Exchange of hydroxide, oxide or water for H₃PO₄, to give Zr(IV) with n × phosphate, at a net charge of +2", "Exchange of hydroxide, oxide or water for H₃PO₄, to give Zr(IV) with 1 × phosphate, at a net charge of q"], "method": {"solvent": "There are two models of the water, both inside a continuum. The fuller one gives each solute 12 explicit outer waters, beyond any that are bound to its centre. The other has no outer waters. The continuum has no hydrogen bonds, and hydrates small or highly charged ions too weakly, so without outer waters a reaction that neutralises charge is often too favourable by many powers of ten.", "structures": "The learned potential OrbMol-v2, with a cheap continuum and corrections from DFT, searched the number of bound waters, the donors, the protons' places, the shape and the conformation. The lowest forms were then relaxed in B3LYP-D4 by PySCF, in C-PCM water with SMD's radii, with def2-SVP on H to F, def2-TZVP on heavier atoms (less the main groups' f functions), and diffuse functions on N, chalcogens and halogens. They were ranked by their free energy in ωB97M-V, the main method, less 8 kJ/mol for each bound water, which is our estimate of its gain from outer waters. The lowest was given outer waters, as were any close second and any likely form with one or two more bound waters, which may last only among outer ones. The lowest of those was then taken, by that method and the potential's vibrations, or by DFT's own where those were in doubt. It's used in every method. The model with no outer waters uses the form from which that cluster was begun, which needn't be its own lowest. Except under its clusters, a species is described below as it is with no outer waters.", "outer_waters": "The learned potential searched about 250 arrangements of the outer waters on that form, and B3LYP-D4 relaxed the whole of the likeliest cluster in which the solute keeps its protons and ligands. Its vibrations are from one-sided differences of DFT's forces, less the potential's estimate of their anharmonic error. A solute X has the chemical potential of X(H₂O)₁₂, less that of (H₂O)₁₂ at a twelfth of the liquid's concentration. One minimum so stands for the liquid's many arrangements. Bound waters may come off as it relaxes, which leaves more than 12 outer ones, and those further ones are subtracted at water's own chemical potential. The solute's conformation isn't searched again among the waters, so it may keep an inner hydrogen bond that they would really open. A free ligand, or an ion with only water's ligands, usually has the mean of two or three independent searches. Any CCSD(T) value with outer waters is ωB97M-V's, plus what CCSD(T) changes in the reaction without them, in which each proton is for this counted as H₃O⁺ less H₂O. There is none if a species has another form among the waters.", "free_energies": "All methods share the terms for nuclear motion: a rigid rotor with B3LYP-D4's unscaled harmonic vibrations, from differences of its forces, with Grimme's free-rotor entropy for modes under about 100 cm⁻¹. Small imaginary wavenumbers, which waters' nearly free turns often give, count as real. The terms include the spin's multiplicity and the symmetry number, which for a complex and its clusters is that of its donors on the nearest ideal polyhedron, halved if it's chiral and its ligand isn't. A linear complex has the whole molecule's, if that is larger. Other forms, conformers and orbital degeneracy aren't counted. Solutes are at 1 mol/L, and water is the pure liquid.", "stand_ins": "So it searched again, with a closed-shell element standing in for the centre, for the outer waters of [Zr(OH)₂(H₂O)₆]²⁺, and for the outer waters of [Zr(H₂PO₄)(OH)(H₂O)₆]²⁺. DFT relaxed both results with the real element, and the second was taken if it was clearly lower or a new form.", "energies": "Final energies are single points by PySCF, in the def2-TZVPD basis with density fitting, in SMD's continuum of water at 25 °C, with SMD18's radii for Br and I and at least 2 Å for each metal. Elements past Kr have def2's scalar-relativistic core potentials, and there is no other relativity, no spin–orbit coupling and no counterpoise correction. The second continuum is C-PCM, with 1.2 times the van der Waals radii (1.32 Å for H, and at least 2.4 Å for metals) and no surface tensions. The values in a vacuum are on the same structures. There most ions with two or more negative charges don't bind their last electrons, which only the basis holds in. ", "water": "With outer waters, a water molecule's chemical potential is the step from (H₂O)₁₂ to (H₂O)₁₃, by the means of about 16 searches of each. Without them, it's that of one molecule in the continuum, at 55.34 mol/L.", "properties": "Charges, spins and Wiberg's bond orders are of ωB97M-V's orbitals in SMD, in intrinsic atomic orbitals that are built on the free atoms' Hartree–Fock orbitals. The frontier levels are that calculation's too, where the lowest empty one is often a diffuse state, and the dipole is about the centre of mass.", "tests": "Of 464 species that were searched again with twice the starts, 13 came out over 14 kJ/mol lower with outer waters, which is 2.5 powers of ten in a constant, and 13 as much higher. The largest fall was 25 kJ/mol. Of 925 searches of outer waters on ions that had several, 1 ended over 25 kJ/mol above their middle one, or the lower of two. Such a stray is left out, but wouldn't be noticed in a complex with a ligand, which nearly always has only one. In 189 reactions with no outer waters, ωB97M-V/def2-QZVPPD was 2.9 kJ/mol from the main method on average (4.2% of their free energies' mean size). In 189 reactions with no outer waters, ωB97M-V by Psi4 was 0.9 kJ/mol from the main method on average (1.3% of their free energies' mean size).", "runs": "The runs below include those on rival forms, whose warnings needn't apply to the forms that are used."}, "results": [{"model": "with 12 outer waters", "equation": "[Zr(OH)₂(H₂O)₆]²⁺ + H₃PO₄ ⇌ [Zr(H₂PO₄)(OH)(H₂O)₆]²⁺ + H₂O", "known_error": "We found too few measured constants of this sort to check it. As a rough guide, this is the check of our binding constants. Against 553 binding constants that were measured, or follow from measured constants, ωB97M-V's values with 12 outer waters were 2.5 powers of ten off on average (50% of their mean size), with a mean error of +1.8.", "scatter": "Independent searches of one solute's outer waters scatter by about 6 kJ/mol, which here is a standard deviation of about 1.4 in the value.", "log₁₀ K of exchange": {"ωB97M-V": 2.9, "PBE0-D3(BJ)": 3.5, "r²SCAN-D4": 1.4}, "agreement": "The 3 methods agree in sign, and span 2.1, or 72% of ωB97M-V's value. They share the structures and the model of the water, whose errors aren't in that spread."}, {"model": "with no outer waters", "equation": "[Zr(OH)₂(H₂O)₆]²⁺ + H₃PO₄ ⇌ [Zr(H₂PO₄)(OH)(H₂O)₆]²⁺ + H₂O", "known_error": "We found too few measured constants of this sort to check it. As a rough guide, this is the check of our binding constants. Against 553 binding constants that were measured, or follow from measured constants, ωB97M-V's values with no outer waters were 9.3 powers of ten off on average (185% of their mean size), with a mean error of +9.3.", "log₁₀ K of exchange": {"ωB97M-V": 6.4, "PBE0-D3(BJ)": 6.8, "r²SCAN-D4": 5.9, "LC-ωPBE-D3(BJ)": 7.2}, "agreement": "The 4 methods agree in sign, and span 1.3, or 20% of ωB97M-V's value. They share the structures and the model of the water, whose errors aren't in that spread.", "in_another_continuum": {"ωB97M-V in C-PCM": 4.1}}], "free_energy's_parts_kJ_per_mol": {"ωB97M-V energy in a vacuum": -16.0, "ωB97M-V SMD solvation": -52.9, "B3LYP-D4 nuclear motion, with spin and symmetry": 32.3, "total with no outer waters": -36.6, "ωB97M-V change to the model with outer waters": 20.3, "total with 12 outer waters": -16.3}, "species": [{"species": "[Zr(OH)₂(H₂O)₆]²⁺", "spin": "singlet", "coordination_number": 8, "shape": "dodecahedral", "bonds_to_the_centre": [{"donor": "OH", "B3LYP-D4_lengths_Å": [1.996, 2.001], "ωB97M-V_bond_orders": [0.89, 0.87]}, {"donor": "H₂O", "B3LYP-D4_lengths_Å": [2.3, 2.323, 2.332, 2.338, 2.381, 2.392], "ωB97M-V_bond_orders": [0.33, 0.32, 0.32, 0.32, 0.28, 0.27]}], "ωB97M-V_charges_e": {"Zr": 1.77, "H₂O, on average": 0.18, "OH, on average": -0.44}, "most_positive_proton": {"on": "O", "ωB97M-V_charge_e": 0.444, "B3LYP-D4_bond_length_Å": 0.972}, "ωB97M-V_levels_eV": {"highest filled": -11.054, "lowest empty": 0.344}, "ωB97M-V_dipole_D": 14.17, "ωB97M-V_SMD_solvation_energy_kJ_per_mol": -979.8, "B3LYP-D4_zero_point_energy_kJ_per_mol": 458.8, "symmetry_number": 1.0, "searched": {"relaxations by the learned potential": 264, "constitutions ranked by DFT": 17, "forms that DFT began to relax": 6}, "other_forms": [{"form": "[Zr(OH)₂(H₂O)₅]²⁺", "spin": "singlet", "shape": "pentagonal bipyramidal", "donors": {"H₂O": 5, "OH": 2}, "free_energy_above_it_with_no_outer_waters_kJ_per_mol": {"ωB97M-V": -6.2, "PBE0-D3(BJ)": -12.3, "r²SCAN-D4": -5.9, "LC-ωPBE-D3(BJ)": -12.0}}, {"form": "[Zr(OH)₂(H₂O)₄]²⁺", "spin": "singlet", "shape": "octahedral", "donors": {"H₂O": 4, "OH": 2}, "free_energy_above_it_with_no_outer_waters_kJ_per_mol": {"ωB97M-V": -8.0, "PBE0-D3(BJ)": -19.2, "r²SCAN-D4": -4.3, "LC-ωPBE-D3(BJ)": -20.5}}], "forms_compared_with_outer_waters": {"about": "Each is from its own search, and as DFT left it. Their free energies are by ωB97M-V and the learned potential's vibrations, and are unsure by about 10 kJ/mol. ", "forms": [{"form": "[Zr(OH)₂(H₂O)₆]²⁺", "spin": "singlet", "shape": "dodecahedral", "donors": {"H₂O": 6, "OH": 2}, "free_energy_kJ_per_mol": 0}, {"form": "[Zr(OH)₂(H₂O)₅]²⁺", "spin": "singlet", "shape": "capped trigonal prismatic", "donors": {"H₂O": 5, "OH": 2}, "free_energy_kJ_per_mol": 5}]}, "its_clusters_with_outer_waters": [{"hydrogen_bonds_given_to_the_outer_waters": 10, "hydrogen_bonds_taken_from_them": 3, "ωB97M-V_charge_on_them_e": 0.53, "B3LYP-D4_bonds_to_the_centre_Å": {"OH": [2.053, 2.084], "H₂O": [2.242, 2.257, 2.299, 2.326, 2.329, 2.366]}, "ωB97M-V_chemical_potential_less_that_with_no_outer_waters_kJ_per_mol": -45.2}, {"hydrogen_bonds_given_to_the_outer_waters": 12, "hydrogen_bonds_taken_from_them": 3, "ωB97M-V_charge_on_them_e": 0.61, "B3LYP-D4_bonds_to_the_centre_Å": {"OH": [2.061, 2.082], "H₂O": [2.25, 2.255, 2.301, 2.322, 2.337, 2.343]}, "ωB97M-V_chemical_potential_less_that_with_no_outer_waters_kJ_per_mol": -49.7}]}, {"species": "H₃PO₄", "spin": "singlet", "the_ligands'_movable_protons_are_on": {"phosphoryl O": 3}, "most_positive_proton": {"on": "O", "ωB97M-V_charge_e": 0.447, "B3LYP-D4_bond_length_Å": 0.974}, "ωB97M-V_most_negative_donor's_charge_e": -1.07, "ωB97M-V_levels_eV": {"highest filled": -11.411, "lowest empty": 0.732}, "ωB97M-V_dipole_D": 5.22, "ωB97M-V_SMD_solvation_energy_kJ_per_mol": -77.8, "B3LYP-D4_zero_point_energy_kJ_per_mol": 125.3, "symmetry_number": 1, "searched": {"relaxations by the learned potential": 176, "constitutions ranked by DFT": 1, "forms that DFT began to relax": 5}, "its_clusters_with_outer_waters": [{"hydrogen_bonds_given_to_the_outer_waters": 3, "hydrogen_bonds_taken_from_them": 3, "ωB97M-V_charge_on_them_e": 0.23, "ωB97M-V_chemical_potential_less_that_with_no_outer_waters_kJ_per_mol": -22.8}, {"hydrogen_bonds_given_to_the_outer_waters": 3, "hydrogen_bonds_taken_from_them": 5, "ωB97M-V_charge_on_them_e": 0.2, "ωB97M-V_chemical_potential_less_that_with_no_outer_waters_kJ_per_mol": -31.6}, {"hydrogen_bonds_given_to_the_outer_waters": 3, "hydrogen_bonds_taken_from_them": 4, "ωB97M-V_charge_on_them_e": 0.23, "ωB97M-V_chemical_potential_less_that_with_no_outer_waters_kJ_per_mol": -32.0}]}, {"species": "[Zr(H₂PO₄)(OH)(H₂O)₆]²⁺", "spin": "singlet", "coordination_number": 8, "shape": "dodecahedral", "bonds_to_the_centre": [{"donor": "phosphoryl O of H₂PO₄", "B3LYP-D4_lengths_Å": [2.083], "ωB97M-V_bond_orders": [0.61]}, {"donor": "OH", "B3LYP-D4_lengths_Å": [1.974], "ωB97M-V_bond_orders": [0.94]}, {"donor": "H₂O", "B3LYP-D4_lengths_Å": [2.268, 2.284, 2.313, 2.318, 2.354, 2.369], "ωB97M-V_bond_orders": [0.36, 0.35, 0.34, 0.33, 0.31, 0.3]}], "ωB97M-V_charges_e": {"Zr": 1.79, "H₂PO₄": -0.6, "H₂O, on average": 0.2, "OH": -0.4}, "the_ligands'_movable_protons_are_on": {"phosphoryl O": 2}, "most_positive_proton": {"on": "O", "ωB97M-V_charge_e": 0.446, "B3LYP-D4_bond_length_Å": 0.972}, "ωB97M-V_levels_eV": {"highest filled": -11.204, "lowest empty": 0.336}, "ωB97M-V_dipole_D": 24.41, "ωB97M-V_SMD_solvation_energy_kJ_per_mol": -1079.6, "B3LYP-D4_zero_point_energy_kJ_per_mol": 533.2, "symmetry_number": 0.5, "searched": {"relaxations by the learned potential": 440, "constitutions ranked by DFT": 48, "forms that DFT began to relax": 11}, "other_forms": [{"form": "[Zr(HPO₄)(H₂O)₆]²⁺", "spin": "singlet", "shape": "dodecahedral", "donors": {"phosphoryl O of HPO₄": 2, "H₂O": 6}, "the_ligands'_movable_protons_are_on": {"phosphoryl O": 1}, "free_energy_above_it_with_no_outer_waters_kJ_per_mol": {"ωB97M-V": -8.4, "PBE0-D3(BJ)": -9.4, "r²SCAN-D4": -6.7, "LC-ωPBE-D3(BJ)": -14.1}}, {"form": "[Zr(H₂PO₄)(OH)(H₂O)₅]²⁺", "spin": "singlet", "shape": "pentagonal bipyramidal", "donors": {"phosphoryl O of H₂PO₄": 1, "H₂O": 5, "OH": 1}, "the_ligands'_movable_protons_are_on": {"phosphoryl O": 2}, "free_energy_above_it_with_no_outer_waters_kJ_per_mol": {"ωB97M-V": 1.7, "PBE0-D3(BJ)": -3.7, "r²SCAN-D4": 4.3, "LC-ωPBE-D3(BJ)": -4.9}}], "B3LYP-D4_harmonic_wavenumbers_cm⁻¹": "43 53 80 99 118 124 139 153 163 168 174 188 202 207 213 220 229 232 237 239 253 256 275 281 289 302 311 317 339 342 357 375 382 396 402 414 439 471 486 518 533 543 547 604 628 637 647 670 697 720 773 826 886 1005 1046 1126 1249 1561 1563 1566 1570 1591 1599 3481 3530 3719 3727 3731 3738 3741 3751 3794 3796 3808 3811 3812 3818 3818", "B3LYP-D4_atoms_Å": "Zr 0.000 0.000 0.000; O 2.067 -0.158 0.203; P 3.289 -1.080 0.137; O 2.926 -2.423 0.904; O 4.576 -0.551 0.628; O 3.310 -1.456 -1.427; O 0.229 -2.349 0.204; O -0.561 -0.526 1.818; O 0.070 1.617 -1.612; O 0.686 -0.888 -2.069; O -1.805 1.421 0.314; O -1.836 -0.791 -1.071; O 0.759 1.874 1.125; H -1.909 2.205 -0.250; H 1.712 2.030 1.017; H 1.606 -1.232 -2.087; H -0.807 0.104 2.511; H -2.692 -0.491 -0.722; H 0.545 1.354 -2.418; H -0.349 -2.688 0.910; H 4.003 -2.080 -1.705; H 0.318 2.730 1.001; H 0.313 2.537 -1.415; H -1.925 -1.734 -1.289; H -2.023 1.698 1.219; H 1.984 -2.677 0.758; H 0.139 -1.517 -2.565; H 0.071 -2.907 -0.577", "forms_compared_with_outer_waters": {"about": "Each is from its own search, and as DFT left it. Their free energies are by ωB97M-V and the learned potential's vibrations, and are unsure by about 10 kJ/mol. ", "forms": [{"form": "[Zr(H₂PO₄)(OH)(H₂O)₆]²⁺", "spin": "singlet", "shape": "dodecahedral", "donors": {"phosphoryl O of H₂PO₄": 1, "H₂O": 6, "OH": 1}, "the_ligands'_movable_protons_are_on": {"phosphoryl O": 2}, "free_energy_kJ_per_mol": 0}, {"form": "[Zr(HPO₄)(H₂O)₆]²⁺", "spin": "singlet", "shape": "square antiprismatic", "donors": {"phosphoryl O of HPO₄": 2, "H₂O": 6}, "the_ligands'_movable_protons_are_on": {"phosphoryl O": 1}, "free_energy_kJ_per_mol": 26}]}, "its_clusters_with_outer_waters": [{"hydrogen_bonds_given_to_the_outer_waters": 12, "hydrogen_bonds_taken_from_them": 4, "ωB97M-V_charge_on_them_e": 0.74, "B3LYP-D4_bonds_to_the_centre_Å": {"phosphoryl O of H₂PO₄": [2.072], "OH": [2.055], "H₂O": [2.221, 2.277, 2.293, 2.299, 2.339, 2.411]}, "ωB97M-V_chemical_potential_less_that_with_no_outer_waters_kJ_per_mol": -64.9}], "the_first_cluster's_B3LYP-D4_atoms_Å": "Zr 0.000 0.000 0.000; O 1.908 -0.439 0.677; P 3.000 -1.480 0.950; O 2.324 -2.648 1.780; O 4.192 -0.922 1.645; O 3.345 -2.177 -0.431; O -0.206 -2.219 0.920; O -1.034 0.173 1.767; O 0.988 1.100 -1.761; O 0.746 -1.637 -1.496; O -1.420 1.688 -0.565; O -1.715 -0.852 -1.127; O 0.910 1.925 0.852; H -1.061 2.456 -1.075; H 1.847 1.911 1.150; H 1.670 -1.920 -1.350; H -0.999 1.046 2.185; H -2.650 -0.501 -1.031; H 1.979 1.180 -1.647; H -0.690 -2.272 1.784; H 3.975 -1.652 -1.047; H 0.402 2.602 1.366; H 0.690 2.036 -1.892; H -1.778 -1.833 -1.207; H -2.031 2.069 0.116; H 1.362 -2.717 1.534; H 0.670 -1.392 -2.453; H -0.644 -2.857 0.309; O -3.064 2.795 1.301; H -3.771 3.371 0.973; H -3.501 1.977 1.640; O -0.079 3.571 -1.918; H 0.098 4.294 -1.256; H -0.418 3.994 -2.721; O 3.653 1.818 1.331; H 3.949 0.914 1.589; H 4.218 2.443 1.809; O 3.604 1.535 -1.392; H 3.883 2.340 -1.854; H 3.694 1.731 -0.425; O -1.652 -3.584 -0.970; H -2.447 -4.080 -0.719; H -1.220 -4.113 -1.660; O -3.758 0.229 1.857; H -4.128 -0.211 2.637; H -2.784 0.047 1.860; O -1.249 -1.953 3.400; H -1.235 -1.043 3.013; H -2.187 -2.161 3.527; O -0.633 3.755 2.082; H -1.564 3.461 1.931; H -0.556 3.956 3.026; O 0.633 -0.573 -3.981; H 0.701 0.238 -3.435; H -0.252 -0.540 -4.377; O 0.257 5.395 0.028; H -0.036 4.890 0.822; H 1.178 5.638 0.207; O 4.822 -0.802 -2.015; H 5.756 -0.788 -1.757; H 4.478 0.109 -1.827; O -4.230 -0.121 -0.802; H -4.220 0.011 0.176; H -4.448 0.747 -1.175"}], "run_times": ["a search by a learned potential (OrbMol-v2, with a cheap continuum), with single points by B3LYP-D4 in C-PCM water in PySCF, 3 runs (3 to 26 atoms): 18 to 331 s each on 8 vCPUs (AMD EPYC).", "relaxation of the likeliest forms by B3LYP-D4 in C-PCM water, in PySCF, 2 runs (20 to 26 atoms): 245 to 623 s each on 8 vCPUs (AMD EPYC, Intel Xeon).", "a search by a learned potential (OrbMol-v2, with a cheap continuum), with single points and forces by B3LYP-D4 in C-PCM water in PySCF (26 atoms): 395 s on 8 vCPUs (AMD EPYC).", "relaxation of the likeliest forms by B3LYP-D4 in C-PCM water, in PySCF, 2 runs (3 to 8 atoms): 17 to 136 s each on 4 vCPUs (AMD EPYC).", "vibrations by B3LYP-D4 in C-PCM water, in PySCF, 2 runs (3 to 8 atoms): 5 to 113 s each on 4 vCPUs (AMD EPYC).", "def2-TZVPD single points in PySCF, in four functionals in SMD water, and in ωB97M-V also in C-PCM and a vacuum, 13 runs (3 to 25 atoms): 11 to 1,161 s each on 4 vCPUs (AMD EPYC, Intel Xeon).", "vibrations by B3LYP-D4 in C-PCM water, in PySCF, 7 runs (17 to 28 atoms): 236 to 1,244 s each on 16 vCPUs (AMD EPYC, Intel Xeon).", "a search of outer waters by a learned potential (OrbMol-v2, with a cheap continuum), 9 runs (44 to 64 atoms): 570 to 1,704 s each on 32 vCPUs (AMD EPYC, Intel Xeon).", "relaxation with outer waters by B3LYP-D4 in C-PCM water, in PySCF, 11 runs (44 to 59 atoms): 554 to 1,920 s each on 16 vCPUs (AMD EPYC, Intel Xeon).", "a search of outer waters by a learned potential (OrbMol-v2, with a cheap continuum), with a closed-shell stand-in for the centre, 6 runs (56 to 64 atoms): 1,024 to 1,908 s each on 32 vCPUs (AMD EPYC, Intel Xeon).", "def2-TZVPD single points in PySCF, in three functionals in SMD water, 4 runs (59 to 64 atoms): 894 to 1,322 s each on 32 vCPUs (AMD EPYC, Intel Xeon).", "def2-TZVPD single points in PySCF, in three functionals in SMD water, 5 runs (44 to 56 atoms): 518 to 1,164 s each on 16 vCPUs (AMD EPYC, Intel Xeon).", "vibrations with outer waters by B3LYP-D4 in C-PCM water, in PySCF, 13 runs (44 to 64 atoms): 1,465 to 8,455 s each on 32 vCPUs (AMD EPYC, Intel Xeon).", "a search by a learned potential (OrbMol-v2, with a cheap continuum), with single points and forces by B3LYP-D4 in C-PCM water in PySCF, 2 runs (28 to 31 atoms): 546 to 676 s each on 16 vCPUs (AMD EPYC).", "relaxation of the likeliest forms by B3LYP-D4 in C-PCM water, in PySCF, 2 runs (28 atoms): 1,029 to 1,203 s each on 16 vCPUs (AMD EPYC, Intel Xeon).", "def2-TZVPD single points in PySCF, in four functionals in SMD water, and in ωB97M-V also in C-PCM and a vacuum, 2 runs (28 atoms): 646 to 665 s each on 8 vCPUs (AMD EPYC).", "relaxation with outer waters by B3LYP-D4 in C-PCM water, in PySCF, 4 runs (61 to 64 atoms): 835 to 1,204 s each on 32 vCPUs (AMD EPYC)."]}